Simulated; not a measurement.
{"formula": "CaRhO3", "space_group": "Cmcm", "property": "vacancy", "of": {"defect": "O vacancy", "site": ["O", "8f", 0, 0.3732, 0.5522], "charge": 0}, "method": {"name": "r²SCAN supercell, relaxed in a fixed cell", "program": "dft", "known_error": "In 25 pure metals the vacancy's energy was 0.3 eV from the measured one on average and up to 1.1 eV off, and O's in twelve oxides 0.8 eV and up to 1.9; no alloy or metallic compound was checked, and of magnetic compounds only two oxides, whose O vacancies were 0.3 and 0.9 eV too high."}, "notes": ["It is in a ferromagnetic supercell of 60 atoms that repeats every 9.3 Å.", "In the compound the chemical potential of O is at most its element's, and wherever it is lower, the vacancy costs less by as much.", "An element's sites are numbered in the order in which the structure lists them.", "The remaining notes are on the crystal's structure and ground state.", "Without a U, r²SCAN can turn an insulating oxide or halide with moments into a metal.", "r²SCAN can give a metal moments that are too large, or that the real one lacks, and can choose the wrong order."], "caution": "The crystal's structure or ground state is in some doubt; see the notes after the results.", "structure": {"cell": {"a": 3.107, "b": 9.788, "c": 7.288}, "sites": [["Ca", "4c", 0, 0.2504, 0.25], ["Rh", "4a", 0, 0, 0], ["O", "4c", 0, 0.9244, 0.25], ["O", "8f", 0, 0.3732, 0.5522]], "relaxed_in": "r²SCAN", "starting_structure": "a calculated one from the Materials Project"}, "values": {"formation_energy_with_its_atom_put_in_its_element_eV": 3.11, "the_same_with_no_atom_moved_eV": 3.43, "element_as": "O₂ molecules", "change_of_net_moment_muB": 0.0}, "ground_state": {"method": "r²SCAN", "program": "dft", "energy_above_hull_meV_per_atom": 0, "magnetic_order": "ferromagnetic", "kind_of_order_is_decided_in_this_method": false}, "notes_on_the_results": {"notes": ["Of the sites that DFT relaxed, the cheapest is O2.", "Relaxing moves the nearest atoms: 2 Rh by 0.02 Å inwards.", "A learned potential (PET-OMat) gave DFT its first guesses, and found no other low minimum by pushing the atoms around this vacancy. Also relaxed: O1, 0.14 eV higher (its largest move is Ca's 0.13 Å).", "The remaining notes are on the crystal's structure and ground state.", "The magnetic order is undecided, since the lowest states are too close to rank with confidence.", "The ground state leaves out spin–orbit coupling, which is strong on Rh, and can change or remove the moments, and with them the order and any gap."]}, "run_times": {"this_property": ["The learned potential PET-OMat, relaxations of a supercell with a vacancy (59 atoms, 2 defect positions): 33 s on 16 vCPUs (AMD EPYC).", "r²SCAN relaxation in a fixed cell, 3 runs (3×3×3 k-mesh, spin-polarised): from 64 s (59 atoms, 5 steps) to 68 s (59 atoms, 7 steps) on 16 vCPUs (AMD EPYC), summing to 3.3 min.", "r²SCAN single point, 5 runs (spin-polarised): from 44 s (59 atoms, 3×3×3 k-mesh) to 4.0 min (59 atoms, 240 k-points) on 16 vCPUs (AMD EPYC), summing to 11 min.", "r²SCAN single point (10 atoms, 162 k-points, spin-polarised): 14 s on 4 vCPUs (AMD EPYC).", "Together these used 3.9 vCPU-hours.", "Its runs, timed or not, include those on the perfect crystal, but not any shared ones behind its element's energy."]}}